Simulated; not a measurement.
{"formula": "Rb3Pb4F12", "space_group": "Im-3", "property": "plasma frequency and Fermi velocity", "method": {"name": "r²SCAN", "program": "The DFT code and BoltzTraP2 26.3.1", "known_error": "In our tests on 28 metals, its plasma frequencies missed the measured ones by 13% in the median and were mostly too high, most of all in the magnets Fe and FeSn, at 1.7 and 2.6 times the measured."}, "notes": ["BoltzTraP2 interpolated the bands from 213 irreducible k-points. The sums over the Fermi surface are at 300 K, without spin–orbit coupling. The plasma frequency is Drude's, unscreened. All electrons are taken to have one mean free path λ, which isn't calculated. Correlations that make electrons heavier are left out."], "caution": "The crystal's structure or ground state is in some doubt; see the notes after the results.", "values": {"plasma_frequency_eV": 1.92, "rms_fermi_velocity_1e5_m_per_s": 4.34, "resistivity_times_mean_free_path_1e-16_ohm_m2": 61.7}, "structure": {"cell": {"a": 9.345}, "sites": [["Rb", "6b", 0, 0.5, 0.5], ["Pb", "8c", 0.25, 0.25, 0.25], ["F", "24g", 0, 0.2315, 0.294]], "relaxed_in": "r²SCAN", "starting_structure": "a calculated one from the Alexandria database"}, "ground_state": {"method": "r²SCAN", "program": "dft", "energy_above_hull_meV_per_atom": 61, "magnetic_order": "none"}, "notes_on_the_results": {"notes": ["On their own k-mesh, these sums have 0.16 states per eV and atom at the Fermi level.", "The remaining notes are on the crystal's structure and ground state.", "In our runs, under 1% of the halogen-rich crystals that began from a measured structure were metals without moments. So the real crystal may distort, split its valences or take moments, and have a gap, though HSE06 seldom opened one in such a metal's own structure."]}, "run_times": {"this_property": ["r²SCAN single point with band energies, 7 runs (19 atoms, 5×5×5 k-mesh): from 15 s (bands at 18 k-points) to 42 s (bands at 320 k-points) on 16 vCPUs (Intel Xeon), summing to 2.8 min.", "BoltzTraP2, band interpolation and Boltzmann transport, 4 runs (19 atoms, 3 bands): from 2 s (18 irreducible k-points) to 2 s (213 irreducible k-points) on 4 vCPUs (AMD EPYC), summing to 8 s.", "Together these used 46 vCPU-minutes."]}}